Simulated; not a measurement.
{"formula": "Sc2Rh5ZnGe2", "space_group": "P4/mbm", "property": "plasma frequency and Fermi velocity", "method": {"name": "r²SCAN", "program": "The DFT code and BoltzTraP2 26.3.1", "known_error": "In our tests on 28 metals, its plasma frequencies missed the measured ones by 13% in the median and were mostly too high, most of all in the magnets Fe and FeSn, at 1.7 and 2.6 times the measured."}, "notes": ["BoltzTraP2 interpolated the bands from 468 irreducible k-points. The sums over the Fermi surface are at 300 K, without spin–orbit coupling. The plasma frequency is Drude's, unscreened. All electrons are taken to have one mean free path λ, which isn't calculated. Correlations that make electrons heavier are left out."], "values": {"plasma_frequency_eV": 2.78, "rms_fermi_velocity_1e5_m_per_s": 4.91, "resistivity_times_mean_free_path_1e-16_ohm_m2": 32.5, "lowest_plasma_frequency_eV": 1.75, "highest_plasma_frequency_eV": 4.13, "resistivity_times_mean_free_path_along_best_axis_1e-16_ohm_m2": 15.2, "resistivity_times_mean_free_path_along_worst_axis_1e-16_ohm_m2": 74.9}, "structure": {"cell": {"a": 9.446, "c": 3.46}, "sites": [["Sc", "4g", 0.1711, 0.6711, 0], ["Rh", "2c", 0, 0.5, 0.5], ["Rh", "8j", 0.0686, 0.2026, 0.5], ["Zn", "2a", 0, 0, 0], ["Ge", "4g", 0.3706, 0.8706, 0]], "relaxed_in": "r²SCAN", "starting_structure": "a calculated one from the Alexandria database"}, "ground_state": {"method": "r²SCAN", "program": "dft", "energy_above_hull_meV_per_atom": 63, "magnetic_order": "none"}, "notes_on_the_results": {"notes": ["The plasma frequency is 1.75 eV in the ab plane and 4.13 along c, with a root mean square of 2.78. On their own k-mesh, these sums have 0.19 states per eV and atom at the Fermi level.", "The resistivity times λ is 74.9 × 10⁻¹⁶ Ω m² in the ab plane and 15.2 along c, with a harmonic mean of 32.5."]}, "run_times": {"this_property": ["r²SCAN single point with band energies, 7 runs (20 atoms, 144 k-points): from 16 s (bands at 40 k-points) to 82 s (bands at 320 k-points) on 16 vCPUs (Intel Xeon), summing to 5.7 min.", "BoltzTraP2, band interpolation and Boltzmann transport, 4 runs (20 atoms, 13 bands): from 3 s (190 irreducible k-points) to 7 s (40 irreducible k-points) on 4 vCPUs (Intel Xeon), summing to 22 s.", "Together these used 93 vCPU-minutes."]}}